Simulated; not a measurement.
{"formula": "C3H6Cl4CuN2O", "space_group": "P2_1/c", "property": "relaxed structure and formation energy", "method": {"name": "r²SCAN+rVV10", "program": "dft", "known_error": "On molecular and organic crystals with hydrogen in our tests, none with a Hubbard U, it put 14 formation energies 0.1 eV per atom below their measured enthalpies, and made volumes 5% too small, on average. Its competing phases and elements may have used any of our builds. Put on one zero, their energies agreed within 0.13 meV per atom in nine of ten, but about one magnetic run in fifty ended in another state."}, "notes": ["The hull is built from a list of measured and predicted phases of these elements, in the same method. Most of those were relaxed by a learned potential and then loosely by DFT, which in a few left the potential's cell as it was.", "In our tests the cohesive energies of 22 transition metals missed by 0.4 eV per atom on average, and a compound carries its elements' errors in proportion.", "The formation energy leaves out zero-point energy, which matters with so much hydrogen, and in our tests those of compounds rich in N–H bonds lay 0.06 to 0.19 eV per atom below their measured enthalpies.", "An organic compound can lie far above the hull and still keep, since its bonds change only over high barriers.", "The groups are judged by their atoms' distances, and leave out bonds to metals.", "A label such as C1 counts that element's sites, in the structure's order.", "The formation energy is relative to fcc Cu, graphite, O₂ molecules, N₂ molecules, H₂ molecules and Cl₂ molecules.", "Our list of phases has no other structure of this formula, so none was compared.", "r²SCAN binds monovalent Cu in oxides too weakly against divalent Cu and the metal, by about 0.1 eV for each Cu atom in our test against measurement. So it makes Cu₂O unstable against CuO and Cu, though the real one is stable. r²SCAN binds monovalent Cu in halides too weakly against divalent Cu and the metal, by 0.3 to 0.5 eV for each Cu atom in our tests against measurement. So it makes the real CuCl, CuBr and CuI unstable, and halides with less Cu too stable.", "Without a U, the gap in r²SCAN+rVV10 of a compound with moments on an open d shell can be several times too narrow.", "r²SCAN+rVV10 can choose the wrong magnetic order, or give one to a crystal that really has none."], "values": {"formation_energy_eV_per_atom": -0.504, "energy_above_hull_meV_per_atom": 147, "cohesive_energy_eV_per_atom": 3.97, "band_gap_eV": 1.13, "gap_is_direct": false, "least_direct_gap_eV": 1.14, "density_g_per_cm3": 2.22, "volume_Å3_per_atom": 12.84, "magnetic_order": "antiferromagnetic", "kind_of_order_is_decided_in_this_method": true, "net_moment_μB_per_formula_unit": 0.0, "covalent_groups_of_non_metals_per_formula_unit": {"C3H4ClN2": 1, "H2O": 1}, "dimensions_of_bonding": 1, "is_polar": false, "nearest_neighbours_Å": {"O–H": 0.97, "N–H": 1.02, "C–H": 1.07, "C–N": 1.33, "C–Cl": 1.68, "Cu–O": 2.03, "H–Cl": 2.17, "Cu–Cl": 2.26}, "neighbours": {"Cu": "1 O at 2.03 Å and 5 Cl (3 at 2.26 to 2.30 and 2 at 2.70 to 2.97 Å) [CuOCl₅ octahedron, uneven bonds, angles 85 to 98°]", "C1 and C2": "1 H at 1.07 to 1.08 Å, 1 C at 1.36 Å and 1 N at 1.38 Å (C–C–N 107°)", "C3": "2 N at 1.33 Å (108° apart) and 1 Cl at 1.68 Å", "O": "2 H at 0.97 and 0.98 Å (106° apart) and 1 Cu at 2.03 Å", "N1 and N2": "1 H at 1.02 to 1.03 Å and 2 C at 1.33 to 1.38 Å (C–N–C 109°)", "H1": "1 O at 0.97 Å, facing 1 Cl at 2.33 Å (O–H···Cl 142°)", "H2": "1 O at 0.98 Å, facing 1 Cl at 2.17 Å (O–H···Cl 174°)", "H3 and H6": "1 C at 1.07 to 1.08 Å", "H4": "1 N at 1.02 Å, facing 1 O at 2.02 Å (N–H···O 137°)", "H5": "1 N at 1.03 Å, facing 1 Cl at 2.18 Å (N–H···Cl 157°)", "Cl1": "2 H at 2.17 and 2.18 Å (bonded to other atoms) and 1 Cu at 2.30 Å", "Cl2 and Cl3": "2 Cu (1 at 2.26 to 2.28 and 1 at 2.70 to 2.97 Å) (86 to 93° apart)", "Cl4": "1 C at 1.68 Å"}, "shortest_distances_of_other_pairs_Å": {"Cu–Cu": 3.6}, "lowest_mixture_of_other_formulas": [{"formula": "NH4Cl", "space_group": "P-43m", "share_of_atoms": 0.529, "formation_energy_eV_per_atom": -0.706, "structure_is_from": "the Materials Project"}, {"formula": "CuCl2", "space_group": "C2/m", "share_of_atoms": 0.176, "formation_energy_eV_per_atom": -0.804, "structure_is_from": "the Materials Project"}, {"formula": "C", "share_of_atoms": 0.137}, {"formula": "CO2", "space_group": "Pa-3", "share_of_atoms": 0.088, "formation_energy_eV_per_atom": -1.384, "structure_is_from": "the Materials Project"}, {"formula": "C2Cl6", "space_group": "Pnma", "share_of_atoms": 0.039, "formation_energy_eV_per_atom": -0.301, "structure_is_from": "the Materials Project"}, {"formula": "N2", "space_group": "P4_2/mnm", "share_of_atoms": 0.029, "formation_energy_eV_per_atom": -0.047, "structure_is_from": "the Materials Project"}], "energy_above_that_mixture_meV_per_atom": 147}, "measured": ["Measured at an unlisted temperature: a = 9.023 Å, b = 13.881 Å, c = 7.341 Å and β = 97.80° (Valle and Ettorre, Acta Crystallographica C, 1992; COD 2000915). The relaxed volume is 4.2% smaller. In the measured cell, the relaxed fractional coordinates put every atom but H within 0.12 Å of its measured place, and every H within 0.20 Å. A measured place of H is often rough, above all where it was found with X-rays, which hardly see H and put it too near the atom that it is bonded to.", "Measured: volume 13.40 Å³/atom (diffraction)."], "structure": {"cell": {"a": 8.972, "b": 13.696, "c": 7.177, "beta": 98.07}, "sites": [["Cu", "4e", 0.0863, 0.239, 0.3242], ["C", "4e", 0.3024, 0.5557, 0.171], ["C", "4e", 0.4194, 0.6139, 0.1414], ["C", "4e", 0.4867, 0.5239, 0.7326], ["O", "4e", 0.0952, 0.1131, 0.8506], ["N", "4e", 0.3637, 0.0295, 0.7498], ["N", "4e", 0.4508, 0.0629, 0.2979], ["H", "4e", 0.0095, 0.081, 0.7773], ["H", "4e", 0.0902, 0.097, 0.9832], ["H", "4e", 0.1826, 0.5674, 0.1451], ["H", "4e", 0.3025, 0.0881, 0.7834], ["H", "4e", 0.3422, 0.0858, 0.3014], ["H", "4e", 0.4231, 0.6859, 0.0829], ["Cl", "4e", 0.0979, 0.0727, 0.2829], ["Cl", "4e", 0.1038, 0.741, 0.916], ["Cl", "4e", 0.2969, 0.2404, 0.5417], ["Cl", "4e", 0.364, 0.6098, 0.643]], "relaxed_in": "r²SCAN+rVV10", "before_relaxation": {"source": "a measured one from the Crystallography Open Database", "space_group": "P2_1/c", "cell": {"a": 9.023, "b": 13.881, "c": 7.341, "beta": 97.8}, "sites": [["Cu", "4e", 0.0851, 0.2389, 0.315], ["C", "4e", 0.307, 0.5531, 0.174], ["C", "4e", 0.421, 0.6118, 0.156], ["C", "4e", 0.486, 0.5245, 0.732], ["O", "4e", 0.0905, 0.1148, 0.8446], ["N", "4e", 0.3667, 0.0342, 0.743], ["N", "4e", 0.4512, 0.0618, 0.285], ["H", "4e", 0.0014, 0.0901, 0.7876], ["H", "4e", 0.1039, 0.0964, 0.9894], ["H", "4e", 0.1891, 0.5708, 0.1406], ["H", "4e", 0.3036, 0.0978, 0.7712], ["H", "4e", 0.3385, 0.0891, 0.2825], ["H", "4e", 0.4133, 0.6856, 0.1054], ["Cl", "4e", 0.0976, 0.0752, 0.2747], ["Cl", "4e", 0.1021, 0.7411, 0.9193], ["Cl", "4e", 0.2945, 0.2415, 0.5262], ["Cl", "4e", 0.3626, 0.6101, 0.652]]}}, "notes_on_the_results": {"notes": ["DFT reaches this structure both by itself and after a learned potential has taken the relaxation's first steps. No distortion of lower symmetry was looked for, except any that an order of spins or orbitals brings, so the crystal may be unstable against one.", "Through its 1 O and 5 Cl, Cu shares edges with 2 Cu. That count leaves out C and N.", "The strongest bonds, judged by their lengths, form chains and separate C₃H₄N₂Cl groups, and the shortest contact between those is O–H at 2.02 Å. Between atoms other than H it is O–N at 2.85 Å.", "The relaxed crystal is itself among the listed phases, and the Materials Project or the COD lists a sample in its space group.", "The band gap is indirect, from the zone-boundary point k = (0.5, 0, 0) to the zone-boundary point k = (0, 0.5, 0.5). The least direct gap lies at the zone-boundary point k = (0.5, 0.5, 0). Here k is in the reciprocal axes of the conventional cell."]}, "run_times": {"relaxation_and_ground_state": ["The learned potential PET-MAD, first guess at the structure, which DFT may not use (68 atoms): 38 s on 4 vCPUs (AMD EPYC).", "r²SCAN+rVV10 single point, 19 runs: from 10 s (68 atoms, 8 k-points, light settings) to 30 s (136 atoms, 6 k-points, spin-polarised, light settings) on 16 vCPUs (AMD EPYC), summing to 5.8 min.", "r²SCAN+rVV10 relaxation, 5 runs (68 atoms, spin-polarised): from 35 s (8 k-points, 7 steps) to 1.7 min (48 k-points, 2 steps) on 16 vCPUs (AMD EPYC), summing to 5.6 min.", "r²SCAN+rVV10 single point with band energies, 2 runs (68 atoms, 48 k-points, spin-polarised): 1.8 min (bands at 47 k-points) and 2.0 min (bands at 49 k-points) on 16 vCPUs (AMD EPYC).", "Together these used 4.1 vCPU-hours."]}}